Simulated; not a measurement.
{"material": "amorphous SiO₂/largely crystalline HfO₂ with an oxide layer of 75% Ba and 25% Sc", "family": "dipole layers between amorphous silica and largely crystalline hafnia", "design": {"dopant": "Ba", "codopant": "Sc", "share": 25}, "added_cations_1e14_per_cm2": {"Ba": 5.44, "Sc": 1.81}, "method": "Learned potentials made this structure. NEP89 quenched the two films, and PET-MAD relaxed them, and then, with every mass set to 25 u, melted the middle of the stack at 5000 K, held it at 3200 K for 4.5 ps, cooled it to 1400 K in 9 ps and then to 100 K, and relaxed it. r²SCAN at 500 eV (PAW, Γ point, dipole correction) then relaxed it for up to 12 steps, towards 0.12 eV/Å. Atoms tagged 0 stayed where the potentials put them, and those tagged 2 moved as one body. The undoped stacks' and crystalline oxides' values were calculated beforehand in the DFT code, with the same PAW files. A threshold shift is the vacuum step of a blank, which is the same stack with a layer of HfO₂, less this stack's.", "check_against_measurements": "This method missed its check: for six elements, differences between mean shifts were 0.32 V off, where 0.25 was allowed and predicting no change gives 0.44. That supports a large change's direction, and not its size. The other quantities are unchecked. No measured shift was compared for Ba. Measured with Sc alone, in other stacks: −0.05 V for a whole film of its oxide, with fixed charge taken out (Adachi et al., ECS Transactions 11(4), 157, 2007).", "limits": "There is no silicon channel, gate metal or fixed charge, and the layer was put at the interface by hand. The potentials have no explicit long-range electrostatics. PET-MAD's energies favour large dipoles more than r²SCAN's do, so it probably exaggerates differences between layers. The slab's free faces can set its gap. The melt's height is fixed by an assumed volume for each oxide, which the added thickness mostly repeats.", "note": "This is one small glass. Its step scatters from glass to glass by 0.6 to 1.2 V, depending on the layer, so only the mean of many is a prediction. A state's shares are as the DFT code divides it among the atoms, and another division would give other shares.", "zero_of_the_shifts": "The blank only adds HfO₂ to HfO₂, which should shift nothing, yet its vacuum step lies 0.26 ± 0.05 V from that of the stack with no layer, for an unknown cause. So the zero of these shifts is unsure by about that much, and those from the blank were mostly more negative than the measured ones.", "threshold_shift_of_all_cells_V": {"mean": -1.13, "standard_error": 0.088, "cells": 126, "mean_from_the_stack_with_no_layer": -0.873}, "r2SCAN": {"vacuum_step_hafnia_less_silica_eV": -0.332, "slab_gap_eV": 4.175, "highest_filled_state_shares": {"O": 0.95, "Si": 0.0, "Hf": 0.05, "Ba": 0.0, "Sc": 0.0}, "lowest_empty_state_shares": {"O": 0.53, "Si": 0.04, "Hf": 0.11, "Ba": 0.15, "Sc": 0.17}, "threshold_shift_V": -1.034, "largest_force_left_eV_per_angstrom": 0.113, "dopants": {"Ba": {"effective_coordination_number": 5.47, "oxygen_bond_angstrom": 2.725, "share_of_its_oxygens_on_Si": 0.45, "share_of_its_oxygens_on_Hf": 0.5}, "Sc": {"effective_coordination_number": 4.69, "oxygen_bond_angstrom": 2.026, "share_of_its_oxygens_on_Si": 0.22, "share_of_its_oxygens_on_Hf": 0.67}}, "Si_O_Si_bridges": 45, "oxygens_on_one_Si": 6, "O_O_bonds": 0}, "structure_from_the_learned_potentials": {"cell_angstrom": [10.5, 10.5, 30.0], "elements": "O O O O O Si Si O Si Si Si Si O O O O O O Si O O O Si O Si Si O Si Si O O O O O O Si O O O O Si O O O O Si Si Si O O O Si Si Si O O O O O O O Si O O O Si O O Si Si O O Hf O O O Hf Hf O O O O Hf O O Hf O O Hf O Hf O O O Hf O O O O O Hf Hf O O O O O O O Hf O O O O O O O Hf Hf Hf Hf O O O O O Hf O O Hf Hf O O Hf Hf O O Hf Hf O Hf Hf O O O O Ba O Sc O Ba Ba O O O Ba Ba O Ba Sc O", "tags": "00011101110100101100001110110011101000110001010010101100001001111000111112211211212111211122221112222112222221121112112221112222221211211211122111111111111111111", "positions_angstrom": [[0.65, 7.372, 8.925], [7.923, 1.244, 9.154], [8.606, 9.774, 6.14], [2.601, 0.827, 13.955], [2.761, 9.738, 11.064], [7.923, 6.652, 10.275], [7.054, 9.508, 6.583], [6.874, 6.84, 11.484], [8.164, 2.803, 9.461], [5.526, 6.229, 12.165], [3.577, 5.791, 7.515], [4.186, 0.564, 14.25], [9.646, 9.429, 8.448], [1.666, 3.479, 5.588], [8.847, 7.935, 10.376], [0.365, 2.667, 7.687], [2.382, 4.732, 11.426], [2.034, 7.215, 11.073], [6.63, 6.561, 7.318], [2.725, 1.775, 7.21], [2.504, 6.864, 6.916], [7.392, 6.573, 8.763], [1.401, 1.72, 13.28], [1.193, 1.342, 11.706], [6.57, 3.44, 11.823], [6.426, 0.661, 8.891], [5.74, 0.276, 10.29], [9.298, 4.125, 11.561], [10.016, 9.482, 6.88], [9.395, 3.806, 5.816], [9.456, 2.96, 10.436], [8.84, 5.394, 10.689], [5.918, 2.043, 12.22], [0.58, 0.2, 6.697], [3.612, 1.577, 10.851], [1.262, 1.297, 7.7], [8.175, 3.65, 8.129], [7.003, 2.709, 5.889], [6.84, 3.411, 10.234], [4.412, 6.404, 11.002], [0.353, 3.848, 6.54], [1.536, 0.612, 9.128], [5.041, 6.431, 7.607], [2.064, 3.186, 13.462], [3.737, 4.37, 6.77], [1.66, 8.68, 11.688], [5.783, 1.675, 6.199], [3.136, 2.977, 6.205], [0.012, 4.471, 12.515], [4.432, 2.27, 5.472], [4.101, 9.981, 15.483], [7.929, 3.869, 6.542], [2.916, 5.969, 10.536], [2.224, 0.708, 10.621], [6.676, 9.743, 8.156], [6.801, 7.912, 6.414], [5.627, 1.62, 7.833], [6.175, 0.134, 5.757], [5.428, 6.852, 13.63], [0.434, 5.36, 7.157], [0.163, 8.031, 6.463], [10.159, 8.476, 9.629], [0.36, 9.207, 10.856], [5.638, 4.61, 12.353], [4.759, 10.463, 12.83], [0.928, 6.899, 7.369], [2.892, 5.455, 8.947], [7.207, 5.324, 6.432], [4.948, 0.929, 11.525], [1.62, 4.62, 12.864], [1.882, 5.646, 14.037], [1.461, 8.724, 13.252], [10.393, 2.241, 18.978], [1.5, 0.04, 22.516], [10.245, 8.146, 24.526], [6.72, 6.482, 20.883], [6.73, 7.78, 18.885], [3.248, 1.457, 22.999], [3.208, 1.223, 20.812], [8.093, 5.365, 15.661], [6.749, 0.087, 24.47], [4.925, 9.012, 18.665], [10.246, 6.706, 23.002], [3.298, 9.187, 20.544], [6.605, 3.871, 20.372], [8.264, 5.123, 20.519], [4.996, 7.82, 22.712], [10.249, 1.22, 20.836], [1.507, 10.084, 20.425], [8.616, 0.935, 18.797], [4.997, 9.293, 24.101], [8.508, 5.292, 22.516], [3.247, 0.088, 24.472], [8.494, 7.818, 22.714], [3.089, 2.328, 19.057], [1.43, 3.431, 19.077], [8.95, 3.586, 19.437], [6.743, 8.146, 24.528], [4.997, 2.572, 22.709], [6.748, 5.336, 24.471], [4.997, 4.043, 24.099], [10.216, 7.41, 19.133], [3.15, 6.724, 17.15], [10.25, 5.337, 24.476], [3.247, 5.338, 24.474], [3.248, 8.148, 24.526], [8.508, 0.04, 22.516], [1.499, 5.29, 22.517], [10.249, 0.086, 24.474], [8.834, 4.753, 17.341], [8.143, 6.183, 18.758], [8.498, 2.569, 22.714], [3.431, 6.482, 20.657], [8.728, 8.779, 18.787], [10.282, 9.08, 20.709], [1.496, 7.818, 22.715], [9.95, 3.03, 17.039], [3.422, 7.608, 18.933], [3.246, 6.708, 23.001], [6.745, 6.707, 23.002], [1.498, 9.293, 24.101], [7.036, 3.72, 17.581], [4.171, 3.953, 19.113], [9.064, 9.97, 15.671], [5.002, 0.044, 22.515], [10.249, 2.896, 24.523], [8.498, 9.292, 24.101], [6.746, 2.897, 24.525], [1.5, 2.569, 22.712], [1.5, 4.042, 24.101], [8.604, 10.221, 20.473], [3.25, 2.896, 24.525], [6.781, 9.193, 20.395], [5.006, 5.208, 20.38], [6.746, 1.459, 23.0], [9.988, 6.33, 20.763], [6.94, 8.244, 16.933], [8.501, 4.042, 24.1], [5.007, 10.313, 20.382], [6.865, 1.175, 20.841], [6.96, 2.284, 18.994], [10.249, 1.456, 22.999], [4.998, 5.293, 22.515], [3.229, 2.02, 17.094], [0.111, 1.541, 14.183], [10.448, 6.033, 17.653], [1.754, 4.522, 16.517], [5.081, 1.724, 14.916], [7.994, 9.97, 17.211], [6.808, 1.078, 17.056], [8.216, 2.091, 14.933], [5.41, 5.175, 16.414], [1.354, 0.733, 18.739], [5.072, 1.297, 18.942], [5.279, 6.387, 18.727], [1.084, 10.456, 15.993], [3.255, 7.671, 14.637], [1.481, 8.367, 18.88], [8.031, 7.644, 14.556], [4.852, 0.86, 16.806], [8.051, 3.613, 12.537]]}, "structure_after_r2SCAN": {"cell_angstrom": [10.5, 10.5, 30.0], "elements": "O O O O O Si Si O Si Si Si Si O O O O O O Si O O O Si O Si Si O Si Si O O O O O O Si O O O O Si O O O O Si Si Si O O O Si Si Si O O O O O O O Si O O O Si O O Si Si O O Hf O O O Hf Hf O O O O Hf O O Hf O O Hf O Hf O O O Hf O O O O O Hf Hf O O O O O O O Hf O O O O O O O Hf Hf Hf Hf O O O O O Hf O O Hf Hf O O Hf Hf O O Hf Hf O Hf Hf O O O O Ba O Sc O Ba Ba O O O Ba Ba O Ba Sc O", "tags": "00011101110100101100001110110011101000110001010010101100001001111000111112211211212111211122221112222112222221121112112221112222221211211211122111111111111111111", "positions_angstrom": [[0.65, 7.372, 8.925], [7.923, 1.244, 9.154], [8.606, 9.774, 6.14], [2.415, 0.669, 13.78], [2.728, 9.703, 11.064], [7.95, 6.624, 10.256], [7.054, 9.508, 6.583], [6.907, 6.628, 11.48], [8.151, 2.8, 9.456], [5.489, 6.126, 12.107], [3.577, 5.791, 7.515], [3.968, 0.409, 14.124], [9.646, 9.429, 8.448], [1.666, 3.479, 5.588], [8.797, 7.957, 10.356], [0.365, 2.667, 7.687], [2.414, 4.653, 11.433], [2.04, 7.146, 11.065], [6.63, 6.561, 7.318], [2.725, 1.775, 7.21], [2.504, 6.864, 6.916], [7.392, 6.573, 8.763], [1.211, 1.59, 13.185], [1.09, 1.316, 11.592], [6.555, 3.419, 11.803], [6.426, 0.661, 8.891], [5.717, 0.274, 10.269], [9.291, 4.15, 11.511], [10.016, 9.482, 6.88], [9.395, 3.806, 5.816], [9.431, 2.94, 10.439], [8.948, 5.404, 10.569], [5.996, 1.976, 12.224], [0.58, 0.2, 6.697], [3.588, 1.565, 10.878], [1.262, 1.297, 7.7], [8.175, 3.65, 8.129], [7.003, 2.709, 5.889], [6.812, 3.393, 10.21], [4.426, 6.363, 10.923], [0.353, 3.848, 6.54], [1.536, 0.612, 9.128], [5.041, 6.431, 7.607], [1.864, 3.046, 13.447], [3.737, 4.37, 6.77], [1.694, 8.594, 11.724], [5.783, 1.675, 6.199], [3.136, 2.977, 6.205], [-0.008, 4.513, 12.469], [4.432, 2.27, 5.472], [3.91, 9.725, 15.237], [7.929, 3.869, 6.542], [2.916, 5.909, 10.538], [2.211, 0.676, 10.618], [6.676, 9.743, 8.156], [6.801, 7.912, 6.414], [5.627, 1.62, 7.833], [6.175, 0.134, 5.757], [5.397, 6.728, 13.568], [0.434, 5.36, 7.157], [0.163, 8.031, 6.463], [10.15, 8.469, 9.645], [0.355, 9.108, 10.925], [5.506, 4.497, 12.3], [4.728, 10.424, 12.764], [0.928, 6.899, 7.369], [2.892, 5.455, 8.947], [7.207, 5.324, 6.432], [4.946, 0.925, 11.512], [1.595, 4.524, 12.841], [1.888, 5.476, 14.053], [1.578, 8.561, 13.297], [9.982, 1.38, 18.816], [1.082, -0.851, 22.354], [9.826, 7.254, 24.364], [6.315, 5.629, 20.73], [6.315, 6.972, 18.671], [2.829, 0.566, 22.838], [2.798, 0.366, 20.644], [7.691, 4.416, 15.504], [6.33, -0.804, 24.309], [4.508, 8.169, 18.501], [9.827, 5.814, 22.841], [2.895, 8.348, 20.399], [6.193, 3.024, 20.238], [7.85, 4.296, 20.362], [4.578, 6.929, 22.551], [9.839, 0.343, 20.669], [1.086, 9.227, 20.261], [8.207, 0.087, 18.654], [4.578, 8.402, 23.939], [8.089, 4.4, 22.355], [2.828, -0.804, 24.311], [8.075, 6.926, 22.553], [2.627, 1.532, 18.936], [0.969, 2.617, 18.997], [8.518, 2.729, 19.28], [6.324, 7.255, 24.367], [4.578, 1.68, 22.547], [6.33, 4.445, 24.31], [4.579, 3.152, 23.938], [9.794, 6.588, 18.982], [2.755, 5.941, 17.05], [9.831, 4.445, 24.314], [2.829, 4.447, 24.312], [2.829, 7.256, 24.365], [8.089, -0.851, 22.355], [1.081, 4.399, 22.355], [9.831, -0.806, 24.312], [8.416, 3.899, 17.218], [7.719, 5.344, 18.591], [8.079, 1.678, 22.552], [3.022, 5.621, 20.534], [8.32, 7.949, 18.608], [9.861, 8.212, 20.552], [1.078, 6.927, 22.554], [9.536, 2.186, 16.896], [3.021, 6.774, 18.85], [2.827, 5.817, 22.84], [6.326, 5.816, 22.841], [1.079, 8.402, 23.94], [6.576, 2.895, 17.457], [3.72, 3.139, 18.99], [8.788, 9.267, 15.5], [4.583, -0.847, 22.354], [9.83, 2.005, 24.362], [8.079, 8.4, 23.94], [6.327, 2.006, 24.364], [1.081, 1.677, 22.55], [1.081, 3.151, 23.939], [8.192, 9.35, 20.315], [2.831, 2.005, 24.364], [6.362, 8.346, 20.208], [4.61, 4.374, 20.225], [6.328, 0.568, 22.839], [9.575, 5.468, 20.582], [6.575, 7.468, 16.73], [8.082, 3.151, 23.939], [4.592, 9.486, 20.201], [6.443, 0.312, 20.683], [6.599, 1.476, 18.909], [9.83, 0.564, 22.838], [4.58, 4.402, 22.353], [2.746, 1.349, 16.953], [-0.104, 1.316, 14.021], [9.988, 5.258, 17.425], [1.381, 3.873, 16.393], [4.758, 1.595, 14.899], [7.657, 9.209, 17.02], [6.499, 0.309, 16.837], [7.877, 1.438, 14.752], [5.024, 4.28, 16.176], [0.957, -0.088, 18.572], [4.673, 0.511, 18.768], [4.881, 5.55, 18.573], [0.799, 9.977, 15.648], [3.311, 7.3, 14.878], [1.074, 7.519, 18.774], [7.922, 6.812, 14.543], [4.547, 0.455, 16.675], [8.016, 3.731, 12.483]]}, "run_times": ["melt and quench of 2 cells with the learned potential PET-MAD, 64 runs (161 atoms): 2,143 to 4,355 s each on 4 vCPUs (AMD EPYC, Intel Xeon).", "r²SCAN relaxation, 127 runs (161 atoms): 105 to 1,159 s each on 16 vCPUs (AMD EPYC, Intel Xeon).", "HSE06 single point, 4 runs (161 atoms): 403 to 1,160 s each on 16 vCPUs (AMD EPYC, Intel Xeon)."]}